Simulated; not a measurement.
{"formula": "Sc3MgRh2", "space_group": "P4/mmm", "property": "surface energy and work function", "of": {"face": "(1 0 1)", "termination": "Rh, with Sc at 0.16 Å beneath it as cut"}, "method": {"name": "r²SCAN on a slab", "program": "dft", "known_error": "In our r²SCAN tests, work functions were 0.2 eV too low on average and up to 0.7 (37 faces of 16 crystals), and five elements' mean surface energies within 21% of measurement; compounds' are untested."}, "notes": ["The surface stress is rough: in our test on one face of a metal, it went from 0.8 to 1.9 N/m with the mesh and the thickness.", "The cut breaks 22.0 Sc–Rh (2.75 to 2.82 Å), 11.0 Sc–Mg (3.19 Å), 8.2 Rh–Rh (3.24 to 3.29 Å), 8.2 Sc–Sc (3.24 Å) and 2.7 Mg–Mg (3.24 Å) bonds per nm², for the two new faces together.", "The slab is bare and stoichiometric. A learned potential (PET-OMat) chose its cut and starting positions, from which r²SCAN relaxed it. A reconstruction may have been missed, and no other thickness was tried."], "values": {"surface_energy_J_per_m2": 1.7, "work_function_eV": 3.58, "tensile_surface_stress_averaged_over_directions_N_per_m": 0.9, "outer_atoms_move_out_from_slab_middle_A": {"Rh": -0.48}}, "structure": {"cell": {"a": 3.241, "c": 10.76}, "sites": [["Sc", "1a", 0, 0, 0], ["Sc", "2g", 0, 0, 0.2943], ["Mg", "1d", 0.5, 0.5, 0.5], ["Rh", "2h", 0.5, 0.5, 0.1528]], "relaxed_in": "r²SCAN", "starting_structure": "a calculated one, made by putting other elements into a structure from the Materials Project or the Crystallography Open Database and relaxing it with the learned potential PET-OMat", "slab": {"atoms": 30, "thickness_A": 15.5, "surface_cell": {"a": 3.24, "b": 11.24, "gamma": 90.0}}}, "ground_state": {"method": "r²SCAN", "program": "dft", "energy_above_hull_meV_per_atom": 4, "magnetic_order": "none"}, "notes_on_the_results": {"notes": ["Another cut of this face gives 1.66 J/m², as the mean of its two sides.", "Another cut of this face gives 1.67 J/m², as the mean of its two sides."]}, "run_times": {"this_property": ["The learned potential PET-OMat, first guess at the structure, which DFT may not use (6 atoms): 11 s on 4 vCPUs (AMD EPYC).", "The learned potential PET-OMat, screening and relaxations of candidate slabs, 3 runs (at most 112 atoms): from 57 s (1 face) to 5.3 min (14 faces) on 16 vCPUs, summing to 7.6 min.", "r²SCAN relaxation in a fixed cell (6 atoms, 144 k-points, cell with vacuum, 4 steps): 11 s on 4 vCPUs (AMD EPYC 9R45).", "r²SCAN relaxation in a fixed cell, 4 runs (cell with vacuum): from 84 s (30 atoms, 48 k-points, 4 steps) to 11 min (60 atoms, 24 k-points, 6 steps) on 16 vCPUs (Intel Xeon), summing to 18 min.", "r²SCAN single point, 3 runs (6 atoms): from 13 s (289 k-points, cell with vacuum) to 46 s (1,785 k-points) on 4 vCPUs, summing to 74 s.", "r²SCAN single point, 6 runs: from 28 s (12 atoms, 1,080 k-points) to 4.3 min (60 atoms, 51 k-points, cell with vacuum) on 16 vCPUs (Intel Xeon), summing to 13 min.", "Together these used 10 vCPU-hours.", "These runs were for 5 cuts of its faces together."]}}